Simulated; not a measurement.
{"formula": "RbIrF5", "space_group": "C2/c", "property": "magnetic ordering temperature, exchange couplings and magnons", "method": {"name": "r²SCAN fit to collinear orders' energies, with a classical Monte Carlo", "program": "The DFT code and UppASD 6.0.2", "known_error": "On insulators in our tests, it came within a quarter of the measured ordering temperature for 8 of 17, and was mostly too high."}, "notes": ["The couplings are from the energies of collinear orders, with the relaxed crystal held. 14 runs were made, in cells of up to 28 atoms. The k-meshes have 48 to 96 points.", "The magnons are from linear spin-wave theory without anisotropy.", "The Curie–Weiss temperature is much rougher than an ordering temperature, and can have the wrong sign where couplings compete.", "A coupling's neighbours are the number of such pairs that an atom of its first site has, on average.", "With the same couplings, quantum spins S would have mean-field and Curie–Weiss temperatures (S + 1)/S times as large as these classical ones.", "The values leave out spin–orbit coupling.", "The remaining notes are on the crystal's structure and ground state.", "With spin–orbit coupling a gap in r²SCAN is usually too narrow, so it needn't be nearer the real one than the gap without.", "The magnetic orders were compared without spin–orbit coupling, which is strong on Ir, and can change which is lowest.", "r²SCAN can choose the wrong magnetic order, or give one to a crystal that really has none."], "caution": "The crystal's structure or ground state is in some doubt; see the notes after the results.", "values": {"neel_temperature_K": 3.2, "mean_field_temperature_K": 4.7, "curie_weiss_temperature_K": -5.1, "model_keeps_the_order": true, "magnon_bandwidth_meV": 2.5, "fastest_magnon_speed_km_per_s": 1.1, "slowest_magnon_speed_km_per_s": 0.85, "mean_spins_with_what_they_induce_μB": {"Ir": 1.0}, "chief_couplings": [{"pair": "Ir–Ir", "distance_Å": 3.74, "neighbours": 2, "spins": "opposed", "J_meV": -0.32}, {"pair": "Ir–Ir", "distance_Å": 5.57, "neighbours": 2, "spins": "opposed", "J_meV": -0.17}, {"pair": "Ir–Ir", "distance_Å": 5.57, "neighbours": 2, "spins": "opposed", "J_meV": -0.15}, {"pair": "Ir–Ir", "distance_Å": 6.56, "neighbours": 4, "spins": "parallel", "J_meV": 0.0}, {"pair": "Ir–Ir", "distance_Å": 7.49, "neighbours": 2, "spins": "parallel", "J_meV": -0.02}]}, "structure": {"cell": {"a": 7.877, "b": 7.886, "c": 7.488, "beta": 93.87}, "sites": [["Rb", "4e", 0, 0.4656, 0.25], ["Ir", "4a", 0, 0, 0], ["F", "4e", 0, 0.0933, 0.25], ["F", "8f", 0.0652, 0.2265, 0.5675], ["F", "8f", 0.2356, 0.0583, 0.9906]], "relaxed_in": "r²SCAN", "starting_structure": "a calculated one from the Alexandria database"}, "ground_state": {"method": "r²SCAN", "program": "dft", "energy_above_hull_meV_per_atom": 13, "magnetic_order": "antiferromagnetic"}, "notes_on_the_results": {"notes": ["They are fitted to E = −Σ J e·e over pairs of unit vectors, so a positive J favours parallel spins. There are 5 couplings, out to 7.5 Å, which take in those of longer bonds. The fit has no separate term for one bond within that reach, at 6.86 Å, so its coupling is either missing or taken in by others. The fit misses the energies by 0.00 meV per spin, where those energies span 1.3 meV per spin.", "All of one atom's couplings add up to: Ir +1.23 meV. In such a sum each counts as positive where it favours this order. In the model, parallel spins lie 1.3 meV per spin above this order, with the structure held.", "In the model this order is stable against every small turn, so no spiral, canting or other order lies lower.", "The remaining notes are on the crystal's structure and ground state.", "The crystal lies 13 meV per atom above another structure of this formula, one built by analogy in space group P2_12_12_1.", "Without a U, the gap in r²SCAN of a compound with moments on an open d shell can be several times too narrow."]}, "run_times": {"this_property": ["r²SCAN single point, 14 runs (spin-polarised): from 7 s to 32 s (both of those: 28 atoms, 48 k-points) on 16 vCPUs, summing to 3.7 min.", "UppASD, classical Heisenberg Monte Carlo temperature scan with the model's ground state and spin waves (4 spins and 24 couplings per cell, supercells of some thousands of spins): 23 s on 16 vCPUs (AMD EPYC).", "Together these used 65 vCPU-minutes."]}}